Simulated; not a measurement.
{"formula": "C18H20N2NiO4", "space_group": "P-1", "property": "Bader charges", "method": {"name": "r²SCAN+rVV10, with Bader's analysis of the density", "program": "our DFT code", "known_error": "In our tests on over 100 crystals, our DFT code's and VASP's mean charges of an element differed by 0.01 e in the median, and by about 0.3 e at most, in perchlorates, where our DFT code's match a calculation with all the electrons."}, "notes": ["Sites are numbered by element in the order of the structure's list, and are given only where an element's atoms differ by 0.05 e or more.", "A Bader charge is not an oxidation state: in a salt it's usually smaller, and in an alloy it also counts how the atoms share the space.", "Our own script averages the atoms' charges, and gives any maximum of the density on a bond between two like atoms of a non-metal or metalloid to those atoms."], "caution": "The crystal's structure or ground state is in some doubt; see the notes after the results.", "values": {"mean_charges_e": {"N": -0.69, "H": 0.1, "Ni": 1.06, "C": 0.12, "O": -0.98}, "charges_of_unlike_sites_e": {"H1": 0.06, "H2": 0.03, "H3": 0.02, "H4": 0.64, "H5": 0.02, "H6": 0.07, "H7": 0.05, "H8": 0.06, "H9": 0.04, "H10": 0.04, "C1": -0.02, "C2": 0.0, "C3": -0.03, "C4": -0.05, "C5": 0.62, "C6": -0.03, "C7": -0.03, "C8": 0.64, "C9": 0.0, "O1": -0.76, "O2": -1.2}, "mean_basin_volumes_Å3": {"N": 10.9, "H": 5.9, "Ni": 11.6, "C": 9.5, "O": 13.8}}, "structure": {"cell": {"a": 6.387, "b": 7.599, "c": 8.478, "alpha": 97.71, "beta": 109.39, "gamma": 95.87}, "sites": [["N", "2i", 0.1147, 0.1035, 0.8513], ["H", "2i", 0.0333, 0.6714, 0.5155], ["H", "2i", 0.0987, 0.5997, 0.2524], ["H", "2i", 0.1442, 0.4117, 0.1273], ["H", "2i", 0.1668, 0.9908, 0.3049], ["H", "2i", 0.2331, 0.4309, 0.3503], ["H", "2i", 0.2441, 0.1693, 0.6074], ["H", "2i", 0.2666, 0.6455, 0.0432], ["H", "2i", 0.3815, 0.3825, 0.7332], ["H", "2i", 0.404, 0.8312, 0.5474], ["H", "2i", 0.4657, 0.7983, 0.2676], ["Ni", "1a", 0, 0, 0], ["C", "2i", 0.0999, 0.4544, 0.2388], ["C", "2i", 0.124, 0.6458, 0.7788], ["C", "2i", 0.1657, 0.6991, 0.6391], ["C", "2i", 0.2978, 0.6869, 0.9348], ["C", "2i", 0.3163, 0.1828, 0.8742], ["C", "2i", 0.3711, 0.2368, 0.727], ["C", "2i", 0.3731, 0.7893, 0.6562], ["C", "2i", 0.4519, 0.1672, 0.1856], ["C", "2i", 0.4886, 0.2209, 0.042], ["O", "2i", 0.0347, 0.9156, 0.3132], ["O", "2i", 0.2616, 0.075, 0.1785]], "relaxed_in": "r²SCAN+rVV10", "starting_structure": "a measured one from the Crystallography Open Database"}, "ground_state": {"method": "r²SCAN+rVV10", "program": "our DFT code", "energy_above_hull_meV_per_atom": 210, "magnetic_order": "none"}, "notes_on_the_results": {"notes": ["The remaining notes are on the crystal's structure and ground state.", "In our tests on crystals of molecules, so narrow a gap in r²SCAN+rVV10 was typically 40 to 50% narrower than HSE06's."]}, "run_times": {"this_property": ["Our DFT code, r²SCAN+rVV10 single point with Bader charges (45 atoms, 112 k-points): 34 s on 16 vCPUs (Intel Xeon)."]}}